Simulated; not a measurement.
{"formula": "Ba3Sr2Au4Zn2", "space_group": "P-3m1", "property": "Bader charges", "method": {"name": "r²SCAN+rVV10, with Bader's analysis of the density", "program": "our DFT code", "known_error": "In our tests on over 100 crystals, our DFT code's and VASP's mean charges of an element differed by 0.01 e in the median, and by about 0.3 e at most, in perchlorates, where our DFT code's match a calculation with all the electrons."}, "notes": ["Sites are numbered by element in the order of the structure's list, and are given only where an element's atoms differ by 0.05 e or more.", "A Bader charge is not an oxidation state: in a salt it's usually smaller, and in an alloy it also counts how the atoms share the space.", "Our own script averages the atoms' charges, and gives any maximum of the density on a bond between two like atoms of a non-metal or metalloid to those atoms.", "Electrons between the atoms, as in an electride, count as an atom's unless the density has a maximum there.", "The values leave out spin–orbit coupling."], "structure": {"cell": {"a": 4.589, "c": 19.632}, "sites": [["Ba", "1a", 0, 0, 0], ["Ba", "2c", 0, 0, 0.2289], ["Sr", "2d", "1/3", "2/3", 0.4125], ["Au", "2d", "1/3", "2/3", 0.1154], ["Au", "2d", "1/3", "2/3", 0.6699], ["Zn", "2d", "1/3", "2/3", 0.8851]], "relaxed_in": "r²SCAN+rVV10", "starting_structure": "a calculated one from the Alexandria database"}, "values": {"mean_charges_e": {"Ba": 1.25, "Sr": 0.98, "Au": -1.4, "Zn": -0.06}, "charges_of_unlike_sites_e": {"Au1": -1.19, "Au2": -1.6}, "mean_basin_volumes_Å3": {"Ba": 28.2, "Sr": 34.7, "Au": 40.4, "Zn": 21.2}}, "ground_state": {"method": "r²SCAN+rVV10", "program": "our DFT code", "energy_above_hull_meV_per_atom": 61, "magnetic_order": "none"}, "run_times": {"this_property": ["Our DFT code, r²SCAN+rVV10 single point with Bader charges (11 atoms, 288 k-points): 15 s on 16 vCPUs (Intel Xeon)."]}}